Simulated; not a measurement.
{"formula": "C8H8HoNO9", "space_group": "P-1", "property": "Bader charges", "method": {"name": "r²SCAN+rVV10, with Bader's analysis of the density", "program": "our DFT code", "known_error": "In our tests on ten compounds of lanthanides with 4f in the core, our DFT code's charge on the lanthanide was 0.03 to 0.08 e higher than VASP's, and no other element's differed by more."}, "notes": ["Sites are numbered by element in the order of the structure's list, and are given only where an element's atoms differ by 0.05 e or more.", "A Bader charge is not an oxidation state: in a salt it's usually smaller, and in an alloy it also counts how the atoms share the space.", "Our own script averages the atoms' charges, and gives any maximum of the density on a bond between two like atoms of a non-metal or metalloid to those atoms.", "The remaining notes are on the crystal's structure and ground state.", "Ho is calculated as trivalent, with its 4f electrons held in the core, so their moment and levels are left out. Its PAW file is pslibrary's, regenerated with an added f projector that was set by agreement with VASP.", "The gap in r²SCAN+rVV10 is usually too narrow, but the 4f levels that are left out, above all Pr's and Tb's, can really lie inside a wide gap, and make the real one narrower still."], "structure": {"cell": {"a": 6.374, "b": 9.469, "c": 9.578, "alpha": 72.25, "beta": 78.18, "gamma": 80.57}, "sites": [["N", "2i", 0.2313, 0.0534, 0.4549], ["H", "2i", 0.0328, 0.2474, 0.8668], ["H", "2i", 0.0148, 0.4051, 0.339], ["H", "2i", 0.0567, 0.3543, 0.7104], ["H", "2i", 0.0991, 0.3352, 0.0986], ["H", "2i", 0.1144, 0.2109, 0.5671], ["H", "2i", 0.266, 0.981, 0.5546], ["H", "2i", 0.2761, 1.0083, 0.8023], ["H", "2i", 0.2968, 0.8416, 0.8184], ["Ho", "2i", 0.4113, 0.711, 0.2005], ["C", "2i", 0.0887, 0.2958, 0.3334], ["C", "2i", 0.1361, 0.2554, 0.2013], ["C", "2i", 0.1416, 0.1911, 0.4592], ["C", "2i", 0.226, 0.1133, 0.1969], ["C", "2i", 0.2725, 0.0041, 0.3303], ["C", "2i", 0.2679, 0.0741, 0.0554], ["C", "2i", 0.382, 0.4825, 0.5178], ["C", "2i", 0.446, 0.56, 0.9394], ["O", "2i", 0.0528, 0.6947, 0.2095], ["O", "2i", 0.2624, 0.5528, 0.4257], ["O", "2i", 0.2633, 0.939, 0.7491], ["O", "2i", 0.2879, 0.9407, 0.0546], ["O", "2i", 0.28, 0.181, 0.9343], ["O", "2i", 0.329, 0.3851, 0.638], ["O", "2i", 0.3487, 0.8699, 0.3444], ["O", "2i", 0.3793, 0.6829, 0.9665], ["O", "2i", 0.4341, 0.5253, 0.8256]], "relaxed_in": "r²SCAN+rVV10", "starting_structure": "a measured one from the Crystallography Open Database"}, "values": {"mean_charges_e": {"N": -1.36, "H": 0.42, "Ho": 2.32, "C": 0.89, "O": -1.27}, "charges_of_unlike_sites_e": {"H1": 0.64, "H2": 0.11, "H3": 0.64, "H4": 0.09, "H5": 0.13, "H6": 0.54, "H7": 0.6, "H8": 0.63, "C1": 0.06, "C2": -0.02, "C3": 0.47, "C4": 0.02, "C5": 1.38, "C6": 1.71, "C7": 1.76, "C8": 1.74, "O1": -1.27, "O2": -1.26, "O3": -1.23, "O4": -1.28, "O5": -1.31, "O6": -1.27, "O7": -1.28, "O8": -1.28, "O9": -1.27}, "mean_basin_volumes_Å3": {"N": 13.4, "H": 3.5, "Ho": 12.5, "C": 7.8, "O": 16.1}}, "ground_state": {"method": "r²SCAN+rVV10", "program": "our DFT code", "energy_above_hull_meV_per_atom": 112, "magnetic_order_without_4f_moments": "none"}, "notes_on_the_results": {"notes": ["The basins leave out 2% of the cell, where the density is under 0.001 electrons per bohr³."]}, "run_times": {"this_property": ["Our DFT code, r²SCAN+rVV10 single point with Bader charges (54 atoms, 72 k-points): 44 s on 16 vCPUs (AMD EPYC)."]}}